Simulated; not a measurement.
{"formula": "Rb3TaO4", "space_group": "Pnma", "property": "relaxed structure and formation energy", "method": {"name": "r²SCAN", "program": "dft", "known_error": "On oxides and halides in our tests, it missed measured formation enthalpies by 0.07 eV per atom and volumes by 1% on average. Its competing phases and elements may have used any of our builds. Put on one zero, their energies agreed within 0.13 meV per atom in nine of ten, but about one magnetic run in fifty ended in another state."}, "notes": ["A learned potential took the relaxation's first steps, and DFT finished it. No distortion of lower symmetry was looked for, except any that an order of spins or orbitals brings, so the crystal may be unstable against one.", "The values with spin–orbit coupling rest on a further run, with no atom moved. All the others leave it out.", "The hull is built from a list of measured and predicted phases of these elements, in the same method. Most of those were relaxed by a learned potential and then loosely by DFT, which in a few left the potential's cell as it was.", "In our tests the cohesive energies of 22 transition metals missed by 0.4 eV per atom on average, and a compound carries its elements' errors in proportion.", "A label such as Rb1 counts that element's sites, in the structure's order.", "The formation energy is relative to bcc Rb, bcc Ta and O₂ molecules.", "Our list of phases has no other structure of this formula, so none was compared.", "In a wide-gap oxide of Ti, V, Nb, Ta, Mo or W, the gap in r²SCAN is typically 0 to 15% below the measured edge of absorption, by our tests."], "structure": {"cell": {"a": 8.34, "b": 8.956, "c": 9.328}, "sites": [["Rb", "4c", 0.182, 0.25, -0.0045], ["Rb", "8d", 0.0384, 0.5204, 0.7353], ["Ta", "4c", 0.2198, 0.25, 0.4901], ["O", "4c", 0.0113, 0.25, 0.56], ["O", "4c", 0.2149, 0.25, 0.2904], ["O", "8d", 0.1764, 0.5782, 0.0505]], "relaxed_in": "r²SCAN", "before_relaxation": {"source": "a calculated one from the Alexandria database", "space_group": "Pnma", "cell": {"a": 8.515, "b": 8.991, "c": 9.607}, "sites": [["Rb", "4c", 0.1927, 0.25, 0.0047], ["Rb", "8d", 0.0351, 0.5164, 0.7379], ["Ta", "4c", 0.2197, 0.25, 0.4909], ["O", "4c", 0.0134, 0.25, 0.5592], ["O", "4c", 0.2165, 0.25, 0.2949], ["O", "8d", 0.1787, 0.5772, 0.0523]]}}, "values": {"formation_energy_eV_per_atom": -2.416, "energy_above_hull_meV_per_atom": 0, "cohesive_energy_eV_per_atom": 5.11, "band_gap_eV": 4.27, "gap_is_direct": false, "least_direct_gap_eV": 4.3, "density_g_per_cm3": 4.78, "volume_Å3_per_atom": 21.77, "magnetic_order": "none", "formation_energy_with_spin_orbit_eV_per_atom": -2.416, "band_gap_with_spin_orbit_eV": 4.27, "least_direct_gap_with_spin_orbit_eV": 4.3, "dimensions_of_bonding": 3, "is_polar": false, "nearest_neighbours_Å": {"Ta–O": 1.85, "Rb–O": 2.76}, "neighbours": {"Rb1": "6 O (4 at 2.76 to 2.98 and 2 at 3.39 Å)", "Rb2": "7 O at 2.83 to 3.46 Å [1 more O at 4.06 Å]", "Ta": "4 O (2 at 1.85 and 2 at 1.86 Å) [TaO₄ tetrahedron]", "O1": "1 Ta at 1.86 Å and 5 Rb (1 at 2.79, 2 at 2.93 and 2 at 3.46 Å)", "O2": "1 Ta at 1.86 Å and 5 Rb (1 at 2.76, 2 at 2.95 and 2 at 2.96 Å)", "O3": "1 Ta at 1.85 Å and 5 Rb at 2.83 to 3.39 Å"}, "shortest_distances_of_other_pairs_Å": {"Rb–Rb": 3.63, "Rb–Ta": 3.65}, "lowest_mixture_of_other_formulas": [{"formula": "Rb5TaO5", "space_group": "C2/c", "share_of_atoms": 0.625, "formation_energy_eV_per_atom": -2.062, "structure_is_by_analogy": true}, {"formula": "Rb8Ta6O19", "space_group": "I4/m", "share_of_atoms": 0.375, "formation_energy_eV_per_atom": -2.759, "structure_is_from": "the Materials Project"}], "energy_above_that_mixture_meV_per_atom": -93}, "notes_on_the_results": {"notes": ["The relaxed crystal is itself among the listed phases, one from Alexandria.", "No moments survive from a start with parallel spins.", "The band gap is indirect, from a point near k = (0.34, 0, 0) to Γ. At their nearest, the two edges' k-points lie 0.26 Å⁻¹ apart. The least direct gap lies at Γ. Here k is in the reciprocal axes of the conventional cell."]}, "run_times": {"relaxation_and_ground_state": ["The learned potential PET-MAD, first guess at the structure, which DFT may not use (32 atoms): 16 s on 4 vCPUs (Intel Xeon).", "r²SCAN single point, 3 runs (32 atoms): from 30 s (3×3×3 k-mesh) to 37 s (54 k-points) on 4 vCPUs, summing to 98 s.", "r²SCAN relaxation (32 atoms, 3×3×3 k-mesh, 5 steps): 34 s on 4 vCPUs (Intel Xeon 6975P-C).", "r²SCAN single point with band energies, 2 runs (32 atoms, 3×3×3 k-mesh): 35 s (bands at 11 k-points) and 2.8 min (bands at 43 k-points) on 4 vCPUs.", "r²SCAN+SOC single point with band energies (32 atoms, 3×3×3 k-mesh, bands at 13 k-points): 4 s on one H100 GPU.", "Together these used 23 vCPU-minutes and 4 s of an H100."]}}